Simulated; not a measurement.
{"formula": "BiIn2AlSe6", "space_group": "C2/c", "property": "band gap under pressure", "method": {"name": "r²SCAN+rVV10, from cells of slightly less and more volume with the shape and atoms relaxed, at 0 K", "program": "dft", "known_error": "In our tests of r²SCAN on nine mostly stiff crystals without moments, the gap's dE/d ln V was on average 1.0 eV from the measured one and its dE/dP 7 meV per GPa, though a soft crystal's error per GPa can be many times that."}, "notes": ["Its molecules, chains or layers are only weakly bound to one another, so the modulus, and any slope per GPa, is rough.", "The slopes leave out spin–orbit coupling, which can change them.", "The remaining notes are on the crystal's structure and ground state.", "Without spin–orbit coupling, the gap in r²SCAN+rVV10 of a compound of Pb, Bi or Po can be far wider than the real one, as it is in PbTe and Bi₂Te₃.", "With spin–orbit coupling a gap in r²SCAN+rVV10 is usually too narrow, so it needn't be nearer the real one than the gap without."], "caution": "Some of these results are doubtful; see the notes after them.", "values": {"gap_slope_with_pressure_meV_per_GPa": null, "gap_slope_with_log_volume_eV": null, "least_direct_gap_slope_with_log_volume_eV": null, "hydrostatic_bulk_modulus_GPa": 13.3}, "structure": {"cell": {"a": 12.941, "b": 13.558, "c": 7.114, "beta": 111.82}, "sites": [["Bi", "4e", 0, 0.0926, 0.25], ["In", "8f", 0.1039, 0.4107, 0.1407], ["Al", "4e", 0, 0.8284, 0.25], ["Se", "8f", 0.1316, 0.0656, 0.6798], ["Se", "8f", 0.1309, 0.2299, 0.0687], ["Se", "8f", 0.1248, 0.4121, 0.5242]], "relaxed_in": "r²SCAN+rVV10", "starting_structure": "a calculated one from the Alexandria database"}, "ground_state": {"method": "r²SCAN+rVV10", "program": "dft", "energy_above_hull_meV_per_atom": 71, "band_gap_eV": 1.44, "band_gap_with_spin_orbit_eV": 1.25, "magnetic_order": "none"}, "notes_on_the_results": {"notes": ["With 2% less and more volume (steps of 0.02 in ln V), and the shape and atoms relaxed, the pressure changes by +0.33 and −0.20 GPa, which is a bulk modulus of 13.3 GPa. Each 1% of volume changes a by 0.70%, b by 0.27% and c by 0.05%, and the angles too.", "The r²SCAN+rVV10 gap changes by −75 meV when squeezed and by +86 meV when stretched. Those make no single slope. The squeezed side alone gives a dE/d ln V of 3.77 eV and the stretched side 4.30, and neither counts as a result.", "The least direct gap changes by −50 meV when squeezed and by +39 meV when stretched. Those make no single slope. The squeezed side alone gives a dE/d ln V of 2.49 eV and the stretched side 1.94, and neither counts as a result.", "The remaining notes are on the crystal's structure and ground state.", "The ground state's band edges weren't searched for again with spin–orbit coupling, so its gap with that may be too wide."]}, "run_times": {"this_property": ["r²SCAN+rVV10 relaxation in a fixed cell, 9 runs (20 atoms, 75 k-points): from 29 s (1 step) to 1.8 min (8 steps) on 16 vCPUs (Intel Xeon), summing to 10 min.", "r²SCAN+rVV10 single point with band energies, 3 runs (20 atoms, 18 k-points, bands at 43 k-points): 12 to 30 s each on 16 vCPUs (Intel Xeon), summing to 60 s.", "Together these used 2.9 vCPU-hours."]}}